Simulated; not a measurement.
{"formula": "Ag2ZnBr4", "space_group": "I-42m", "property": "relaxed structure and formation energy", "method": {"name": "r²SCAN+rVV10", "program": "dft"}, "notes": ["A learned potential took the relaxation's first steps, and DFT finished it. No distortion of lower symmetry was looked for, except any that an order of spins or orbitals brings, so the crystal may be unstable against one.", "The hull is built from a list of measured and predicted phases of these elements, in the same method. Most of those were relaxed by a learned potential and then loosely by DFT, which in a few left the potential's cell as it was.", "In our tests the cohesive energies of 22 transition metals missed by 0.4 eV per atom on average, and a compound carries its elements' errors in proportion.", "The formation energy is relative to fcc Ag, hcp Zn and solid Br₂.", "r²SCAN+rVV10 puts Cu's and Ag's filled d levels too high, so such a compound's gap is typically 1 to 2 eV too narrow, and can close."], "structure": {"cell": {"a": 5.915, "c": 11.648}, "sites": [["Ag", "4d", 0, 0.5, 0.25], ["Zn", "2a", 0, 0, 0], ["Br", "8i", 0.2481, 0.2481, 0.1064]], "relaxed_in": "r²SCAN+rVV10", "before_relaxation": {"source": "a calculated one, made by putting other elements into a structure from the Materials Project or the Crystallography Open Database and relaxing it with the learned potential PET-OMat", "space_group": "I-42m", "cell": {"a": 6.352, "c": 11.397}, "sites": [["Ag", "4d", 0, 0.5, 0.25], ["Zn", "2a", 0, 0, 0], ["Br", "8i", 0.2305, 0.2305, 0.1151]]}}, "values": {"formation_energy_eV_per_atom": -0.64, "energy_above_hull_meV_per_atom": 43, "cohesive_energy_eV_per_atom": 2.63, "band_gap_eV": 2.31, "gap_is_direct": true, "least_direct_gap_eV": 2.31, "density_g_per_cm3": 4.9, "volume_Å3_per_atom": 29.11, "magnetic_order": "none", "dimensions_of_bonding": 3, "is_polar": false, "nearest_neighbours_Å": {"Zn–Br": 2.42, "Ag–Br": 2.68}, "neighbours": {"Ag": "4 Br at 2.68 Å [AgBr₄ tetrahedron, angles 103 to 113°]", "Zn": "4 Br at 2.42 Å [ZnBr₄ tetrahedron, angles 105 to 118°]", "Br": "1 Zn at 2.42 Å and 2 Ag at 2.68 Å"}, "lowest_mixture_of_other_formulas": [{"formula": "AgBr", "space_group": "Fm-3m", "share_of_atoms": 0.571, "formation_energy_eV_per_atom": -0.436, "structure_is_from": "the Materials Project"}, {"formula": "ZnBr2", "space_group": "I4_1/acd", "share_of_atoms": 0.429, "formation_energy_eV_per_atom": -1.011, "structure_is_from": "the Materials Project"}], "energy_above_that_mixture_meV_per_atom": 43}, "notes_on_the_results": {"notes": ["Through its 4 Br, Ag shares corners with 4 Ag (Ag–Br–Ag 103°) and 4 Zn. Through its 4 Br, Zn shares corners with 8 Ag.", "Another structure of this formula, one built by analogy with a form of Ag₂ZnI₄, in space group Pmn2_1, lies 9 meV per atom below the crystal. That structure has a formation energy of −0.649 eV per atom and 28.2 Å³ per atom, and is listed with 14 atoms in its primitive cell. On its own mesh of k-points, that structure's gap is 2.4 eV in r²SCAN+rVV10.", "No moments survive from a start with parallel spins.", "The band gap is direct, at Γ."], "on_the_method": {"known_error": "On compounds with a large volume per atom in our tests, it missed measured formation enthalpies by 0.06 eV per atom and volumes by 1.7% on average. Its competing phases and elements may have used any of our builds. Put on one zero, their energies agreed within 0.13 meV per atom in nine of ten, but about one magnetic run in fifty ended in another state."}}, "run_times": {"relaxation_and_ground_state": ["The learned potential PET-MAD, first guess at the structure, which DFT may not use (7 atoms): 11 s on 4 vCPUs (Intel Xeon).", "r²SCAN+rVV10 single point, 2 runs (7 atoms): 8 s (200 k-points) and 10 s (75 k-points, spin-polarised) on 4 vCPUs (AMD EPYC).", "r²SCAN+rVV10 relaxation (7 atoms, 75 k-points, 7 steps): 11 s on 4 vCPUs (AMD EPYC).", "r²SCAN+rVV10 single point with band energies, 2 runs (7 atoms, 75 k-points): 6 s (bands at 3 k-points) and 10 s (bands at 49 k-points) on 4 vCPUs (AMD EPYC).", "Together these used 3.7 vCPU-minutes."]}}